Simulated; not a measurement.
{"series": "Pd through sheets with a six-atom hole (one ring) whose 6 rim atoms each carry one H", "what_changes": "the sheet", "about": "These values are gathered from the members' own records, and the series may have further members that aren't given here. A pair of members is compared in the methods that have both. The methods disagree on it if two put it in opposite orders, each by more than any stated margin, and it's otherwise too close to tell if one is within that margin. Signs are counted likewise. A percentage is null where the mean size is within the margin. Agreement between methods doesn't show that they're right.", "quantities": [{"quantity": "the barrier for one neutral atom to pass through, from where it lands on the upper face (0 where it falls into the opening; a low one can hide a deep trap, as it leaves out the energy to get away), in eV", "methods_and_checks": ["Plane-wave PAW DFT in our DFT code, on a neutral, free-standing sheet. r²SCAN+rVV10 (in TaS₂ and NbS₂, rev-vdW-DF2) relaxed the minima and paths, which the learned potential PET-MAD-S 1.6 proposed, and the other functionals are single points at its structures. The barriers are unchecked, as we found no measured one for a metal's passage through a known opening. Against related measurements, mostly on supported sheets or bulk crystals, r²SCAN+rVV10 missed two of our marks. Taking a top under the free atom's energy plus 0.3 eV as passable, it gave 4 of 5 reported outcomes (3 of them inferred with DFT's help), but not the only one that was blocked, Au at bilayer silica. For K on graphene it gave a binding 46% (0.46 eV) stronger, and a height just over 7% lower, than those on graphite, against marks of 25% and 7%. It met our marks on 6 bond lengths in graphene's holes (1.2% off on average; 4 are EXAFS fits of N-doped carbon powders) and on adatoms' sites and magnetism (5 of 6 right, but not Co's site). The search can miss a lower path or minimum. A second one, with other random starts and twice the effort, moved 5 of 58 random cases' barriers by over 0.1 eV: one down by 0.4 eV (53%), and four up by 8 to 14%. Another learned potential led DFT to a barrier over 0.1 eV lower in 2 of 27 (by 4 to 5%), and to such a deeper minimum in 1 of 28 (by 7% of its binding). Cells about twice as large moved 10 barriers by 0.05 eV on average (1.5% of their mean, but 45% of the smallest), and their binding energies by up to 7%, though the cases that depend most on the k-mesh weren't among them. In 4 cases VASP, on the same structures, differed by up to 0.02 eV in the barrier (at most 8%) and up to 0.13 eV in the binding energy (29% of that one)."], "members": [{"member": "graphene", "r²SCAN+rVV10": 0.71, "HSE06+rVV10": 0.89, "rev-vdW-DF2": 0.81, "RPBE": 0.96}, {"member": "monolayer h-BN", "note": "In r²SCAN+rVV10 the opening holds the atom 0.3 eV more tightly than the perfect sheet does, so getting away costs more than passing.", "r²SCAN+rVV10": 0.02, "HSE06+rVV10": 0.03, "rev-vdW-DF2": 0.02, "RPBE": 0.03}], "agreement": {"margin": 0.1, "all methods": {"on_each_member's_sign": {"agree": 1, "disagree": 0, "too_close_to_tell": 1}, "on_each_pair's_order": {"agree": 1, "disagree": 0}}, "HSE06+rVV10 against r²SCAN+rVV10": {"on_each_member's_sign": {"agree": 1, "disagree": 0, "too_close_to_tell": 1}, "on_each_pair's_order": {"agree": 1, "disagree": 0}, "mean_difference": 0.095, "mean_absolute_difference_as_percent_of_the_mean_size": 26.0, "mean_absolute_difference_in_changes_between_members_as_percent_of_their_mean_size": 24.6}, "rev-vdW-DF2 against r²SCAN+rVV10": {"on_each_member's_sign": {"agree": 1, "disagree": 0, "too_close_to_tell": 1}, "on_each_pair's_order": {"agree": 1, "disagree": 0}, "mean_difference": 0.05, "mean_absolute_difference_as_percent_of_the_mean_size": 13.7, "mean_absolute_difference_in_changes_between_members_as_percent_of_their_mean_size": 14.5}, "RPBE against r²SCAN+rVV10": {"on_each_member's_sign": {"agree": 1, "disagree": 0, "too_close_to_tell": 1}, "on_each_pair's_order": {"agree": 1, "disagree": 0}, "mean_difference": 0.13, "mean_absolute_difference_as_percent_of_the_mean_size": 35.6, "mean_absolute_difference_in_changes_between_members_as_percent_of_their_mean_size": 34.8}}}, {"quantity": "the atom's binding energy in the deepest minimum that was found at the opening with the sheet's atoms in their places, from the free atom (positive where it binds), in eV", "methods_and_checks": ["Plane-wave PAW DFT in our DFT code, on a neutral, free-standing sheet. r²SCAN+rVV10 (in TaS₂ and NbS₂, rev-vdW-DF2) relaxed the minima and paths, which the learned potential PET-MAD-S 1.6 proposed, and the other functionals are single points at its structures. The barriers are unchecked, as we found no measured one for a metal's passage through a known opening. Against related measurements, mostly on supported sheets or bulk crystals, r²SCAN+rVV10 missed two of our marks. Taking a top under the free atom's energy plus 0.3 eV as passable, it gave 4 of 5 reported outcomes (3 of them inferred with DFT's help), but not the only one that was blocked, Au at bilayer silica. For K on graphene it gave a binding 46% (0.46 eV) stronger, and a height just over 7% lower, than those on graphite, against marks of 25% and 7%. It met our marks on 6 bond lengths in graphene's holes (1.2% off on average; 4 are EXAFS fits of N-doped carbon powders) and on adatoms' sites and magnetism (5 of 6 right, but not Co's site). The search can miss a lower path or minimum. A second one, with other random starts and twice the effort, moved 5 of 58 random cases' barriers by over 0.1 eV: one down by 0.4 eV (53%), and four up by 8 to 14%. Another learned potential led DFT to a barrier over 0.1 eV lower in 2 of 27 (by 4 to 5%), and to such a deeper minimum in 1 of 28 (by 7% of its binding). Cells about twice as large moved 10 barriers by 0.05 eV on average (1.5% of their mean, but 45% of the smallest), and their binding energies by up to 7%, though the cases that depend most on the k-mesh weren't among them. In 4 cases VASP, on the same structures, differed by up to 0.02 eV in the barrier (at most 8%) and up to 0.13 eV in the binding energy (29% of that one)."], "members": [{"member": "graphene", "r²SCAN+rVV10": 1.74, "HSE06+rVV10": 1.38, "rev-vdW-DF2": 1.53, "RPBE": 0.94}, {"member": "monolayer h-BN", "r²SCAN+rVV10": 1.64, "HSE06+rVV10": 1.16, "rev-vdW-DF2": 1.35, "RPBE": 0.64}], "agreement": {"margin": 0.1, "all methods": {"on_each_member's_sign": {"agree": 2, "disagree": 0}, "on_each_pair's_order": {"agree": 0, "disagree": 0, "too_close_to_tell": 1}}, "HSE06+rVV10 against r²SCAN+rVV10": {"on_each_member's_sign": {"agree": 2, "disagree": 0}, "on_each_pair's_order": {"agree": 0, "disagree": 0, "too_close_to_tell": 1}, "mean_difference": -0.42, "mean_absolute_difference_as_percent_of_the_mean_size": 24.9, "mean_absolute_difference_in_changes_between_members_as_percent_of_their_mean_size": 120.0}, "rev-vdW-DF2 against r²SCAN+rVV10": {"on_each_member's_sign": {"agree": 2, "disagree": 0}, "on_each_pair's_order": {"agree": 0, "disagree": 0, "too_close_to_tell": 1}, "mean_difference": -0.25, "mean_absolute_difference_as_percent_of_the_mean_size": 14.8, "mean_absolute_difference_in_changes_between_members_as_percent_of_their_mean_size": 80.0}, "RPBE against r²SCAN+rVV10": {"on_each_member's_sign": {"agree": 2, "disagree": 0}, "on_each_pair's_order": {"agree": 0, "disagree": 0, "too_close_to_tell": 1}, "mean_difference": -0.9, "mean_absolute_difference_as_percent_of_the_mean_size": 53.3, "mean_absolute_difference_in_changes_between_members_as_percent_of_their_mean_size": 200.0}}}]}